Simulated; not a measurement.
{"formula": "C6H8CdN6O6", "space_group": "P2_1/c", "property": "spin–orbit splittings at the band edges", "method": {"name": "r²SCAN with spin–orbit coupling", "program": "dft", "known_error": "In our tests on 11 semiconductors with no atom heavier than tellurium, r²SCAN's split-off energies were typically 5% under the measured ones (in Carrier and Wei, arXiv:cond-mat/0403409), while its gaps are usually too narrow, and its spin splittings have had only one test against measurement (Sakano et al., arXiv:1205.3005)."}, "notes": ["The bands, and so the gap, were made self-consistent with spin–orbit coupling, with no atom moved.", "The crystal has an inversion, which with time reversal keeps every level twofold, so no band's spins are split.", "Coordinates of k are in the reciprocal axes of the conventional cell.", "The remaining notes are on the crystal's structure and ground state.", "In a crystal of molecules, the gap in r²SCAN+rVV10 was typically 35 to 45% narrower than by G₀W₀ in our tests."], "values": {"r²SCAN_gap_without_the_coupling_eV": 4.55, "r²SCAN_gap_with_the_coupling_eV": 4.55, "valence_top_at": "zone-boundary point k = (0.5, 0, 0)", "conduction_bottom_at": "near k = (0, 0.17, 0)", "valence_spin_splitting_meV": 0, "valence_spin_splitting_coefficient_α_eV_Å": 0, "conduction_spin_splitting_meV": 0, "conduction_spin_splitting_coefficient_α_eV_Å": 0}, "structure": {"cell": {"a": 9.318, "b": 8.695, "c": 6.608, "beta": 90.76}, "sites": [["Cd", "2a", 0, 0, 0], ["C", "4e", 0.227, 0.2438, 0.5759], ["C", "4e", 0.2994, 0.1111, 0.1381], ["C", "4e", 0.3237, 0.6239, 0.7123], ["O", "4e", 0.0973, 0.594, 0.2055], ["O", "4e", 0.1039, 0.2425, 0.9949], ["O", "4e", 0.2888, 0.1182, 0.6086], ["N", "4e", 0.2274, 0.5249, 0.6409], ["N", "4e", 0.4339, 0.1005, 0.2031], ["N", "4e", 0.4467, 0.5495, 0.7489], ["H", "4e", 0.0249, 0.6335, 0.1101], ["H", "4e", 0.1606, 0.5199, 0.138], ["H", "4e", 0.3072, 0.745, 0.7379], ["H", "4e", 0.4558, 0.0924, 0.697]], "relaxed_in": "r²SCAN+rVV10", "starting_structure": "a measured one from the Crystallography Open Database"}, "ground_state": {"method": "r²SCAN+rVV10", "program": "dft", "energy_above_hull_meV_per_atom": 141, "magnetic_order": "none"}, "notes_on_the_results": {"notes": ["Without the coupling, neither edge is a threefold level that lies clear of the other bands, so no split-off energy is given.", "The remaining notes are on the crystal's structure and ground state.", "Its volume ends 6% smaller than in the measured structure from which it began. The calculation leaves out thermal and zero-point expansion."]}, "run_times": {"this_property": ["r²SCAN single point, 2 runs (54 atoms): 6 s (24 k-points) and 23 s (72 k-points) on 16 vCPUs.", "r²SCAN single point with band energies, 4 runs (54 atoms, 24 k-points): from 13 s (bands at 43 k-points) to 30 s (bands at 34 k-points) on 16 vCPUs, summing to 80 s.", "r²SCAN+SOC single point with band energies (54 atoms, 24 k-points, with a search for the band edges over many further k-points): 25 s on 16 vCPUs (AMD EPYC).", "Together these used 36 vCPU-minutes."]}}